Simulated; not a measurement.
{"formula": "K3YBi2Se6", "space_group": "C2/m", "property": "electric field gradients and quadrupole couplings", "method": {"name": "r²SCAN+rVV10", "program": "dft", "known_error": "In our tests on 74 crystals, 83 quadrupole couplings of various elements lay typically 10% from the measured ones, and within 25% four times in five, though small ones can be far off."}, "notes": ["The gradients are for atoms at rest. Vzz is the tensor's principal value of largest size. A coupling is the size of eQVzz/h, for the isotope's tabulated quadrupole moment Q (Stone, IAEA, INDC(NDS)-0833, 2021, and for Bi arXiv:2503.19488). A site's number counts its element's sites in the structure's order. The gradients are calculated with harder PAW data than usual, which can change the gradients at elements other than Bi by about a tenth.", "Spin–orbit coupling is left out, which can move the gradients at and beside Bi. In our tests it moved some heavy elements' by next to nothing, and Bi's in Bi₂Se₃ by over half.", "The remaining notes are on the crystal's structure and ground state.", "Without spin–orbit coupling, the gap in r²SCAN+rVV10 of a compound of Pb, Bi or Po can be far wider than the real one, as it is in PbTe and Bi₂Te₃.", "With spin–orbit coupling a gap in r²SCAN+rVV10 is usually too narrow, so it needn't be nearer the real one than the gap without."], "values": {"sites": {"K1": {"Vzz_1e21_V_per_m2": -1.23, "asymmetry": 0.12, "isotope": "39K", "quadrupole_coupling_size_MHz": 1.79, "highest_NQR_line_MHz": 0.897}, "K2": {"Vzz_1e21_V_per_m2": -1.23, "asymmetry": 0.05, "isotope": "39K", "quadrupole_coupling_size_MHz": 1.79, "highest_NQR_line_MHz": 0.897}, "Y": {"Vzz_1e21_V_per_m2": 1.42, "asymmetry": 0.11}, "Bi": {"Vzz_1e21_V_per_m2": -2.1, "asymmetry": 0.0, "Vzz_axis": "at 56° to its shortest bond (to Se)", "isotope": "209Bi", "quadrupole_coupling_size_MHz": 21.4, "highest_NQR_line_MHz": 3.57}, "Se1": {"Vzz_1e21_V_per_m2": -12.7, "asymmetry": 0.04}, "Se2": {"Vzz_1e21_V_per_m2": -12.5, "asymmetry": 0.07}}}, "structure": {"cell": {"a": 7.348, "b": 12.722, "c": 7.962, "beta": 107.9}, "sites": [["K", "2a", 0, 0, 0], ["K", "4g", 0, 0.3303, 0], ["Y", "2d", 0, 0.5, 0.5], ["Bi", "4h", 0, 0.1663, 0.5], ["Se", "4i", 0.2445, 0, 0.7134], ["Se", "8j", 0.2341, 0.3367, 0.7123]], "relaxed_in": "r²SCAN+rVV10", "starting_structure": "a calculated one from the Alexandria database"}, "ground_state": {"method": "r²SCAN+rVV10", "program": "dft", "energy_above_hull_meV_per_atom": 0, "magnetic_order": "none"}, "notes_on_the_results": {"notes": ["By Löwdin's projections, Bi's p orbital along the axis of Vzz holds 0.76 electrons, and the two across it 0.74 each on average. These counts move charge from anions to cations, so they compare only between sites with like neighbours, and to about 0.03 electron. In our tests an imbalance of under 0.2 electron followed the gradient poorly."]}, "run_times": {"this_property": ["r²SCAN+rVV10 single point with electric field gradients (12 atoms, 5×5×5 k-mesh, 800 eV cutoff): 44 s on 16 vCPUs (Intel Xeon).", "r²SCAN+rVV10 single point (12 atoms, 5×5×5 k-mesh): 17 s on 16 vCPUs (Intel Xeon).", "Together these used 16 vCPU-minutes."]}}